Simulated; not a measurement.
{"formula": "Tl2AtBr", "space_group": "R-3m", "property": "refractive index and optical absorption", "method": {"name": "r²SCAN+rVV10 by independent particles, moved to HSE06's gap, without excitons, local fields, phonons or spin–orbit coupling", "program": "dft", "known_error": "In our tests on 54 crystals with direct gaps over 1.2 eV, it missed the refractive index measured below the gap by 3% on average, while Abbe numbers were about a quarter too high, and absorption near the edge was often only half the measured."}, "notes": ["The onsets share the error of HSE06's gap. In our tests on ten halides of Tl or Pb, HSE06 without spin–orbit coupling missed the measured gap by 0.3 eV on average, either way.", "In our tests on five halides of Tl or Pb, HSE06's gap with the coupling was 0.4 to 1.0 eV narrower than the measured one.", "The remaining notes are on the crystal's structure and ground state.", "Nearly all the compounds of At from which the hull is built are copies of like elements' compounds, so a missing competing phase is likelier than usual.", "Spin–orbit coupling, left out unless a result names it, is strong in At. In our r²SCAN tests it raised four astatides' formation energies by 0.2 eV per At atom, lowered KAtF₄'s by as much, and narrowed the astatides' gaps by up to 0.9 eV.", "Without spin–orbit coupling, the gap in r²SCAN+rVV10 of a halide of Tl or Pb is typically about 10% too narrow.", "With spin–orbit coupling a gap in r²SCAN+rVV10 is usually too narrow, so it needn't be nearer the real one than the gap without."], "caution": "Some of these results are doubtful; see the notes after them.", "values": {"refractive_index_at_long_wavelengths": 2.43, "electronic_permittivity": 5.91, "refractive_index_at_589_nm": 2.67, "birefringence_at_long_wavelengths": 0.012, "birefringence_at_589_nm": 0.006, "abbe_number": null, "onset_of_direct_absorption_at_1_per_μm_eV": 2.38, "onset_above_band_gap_eV": 0.11, "onset_of_direct_absorption_at_10_per_μm_eV": 3.25, "direct_absorption_at_589_nm_per_μm": 0, "efficiency_of_an_ideal_solar_cell_0.5_μm_thick_by_direct_absorption_percent": 13.8}, "structure": {"cell": {"a": 4.874, "c": 23.142}, "sites": [["Tl", "6c", 0, 0, 0.2416], ["At", "3a", 0, 0, 0], ["Br", "3b", 0, 0, 0.5]], "relaxed_in": "r²SCAN+rVV10", "starting_structure": "a guess, made by putting other elements into another crystal's structure, with its cell estimated from like compounds, by learned potentials and a fit to DFT's volumes"}, "ground_state": {"method": "r²SCAN+rVV10", "program": "dft", "energy_above_hull_meV_per_atom": 28, "magnetic_order": "none"}, "notes_on_the_results": {"notes": ["Every transition is moved up by 0.31 eV, which makes the least direct gap 2.27 eV, as in HSE06. That is also its band gap.", "The transition across r²SCAN+rVV10's least direct gap, at Γ, is allowed: its Kane energy 2|p|²/m is 1.16 eV, as a mean over polarisations (0.00 across c and 3.5 along c).", "The polarisations' onsets lie close together: their spread, from where one reaches 1 per μm to where all do, is 0.06 eV.", "Up to 9 eV, the mean ε₂, smoothed by 0.1 eV, has peaks of 13 at 4.8 eV and 3.8 at 8.5 eV.", "The mean index rises by 0.2367 from 656 to 486 nm, for an Abbe number of 7.1, which doesn't count, since the crystal absorbs at or near those wavelengths.", "Sunlight (AM1.5G) offers 9.4 mA/cm² above the band gap of 2.27 eV, of which a film 500 nm thick on a mirror, with no reflection at its front, absorbs 7.6. With only the radiative loss of a perfect absorber with that gap, a film's efficiency would be 13.8%.", "Spin–orbit coupling, which is left out, narrows the least direct gap by 0.66 eV, and may move the onsets by as much. The absorption at 589 nm could then be much stronger. A solar cell's efficiency could be far from this one."]}, "run_times": {"this_property": ["HSE06 single point (4 atoms, 64 k-points): 7 s on 16 vCPUs (Intel Xeon).", "r²SCAN+rVV10 single point with independent-particle optics, 2 runs (4 atoms, 108 k-points): 11 s (1 k-point for the optics, 10 empty bands) and 1.8 min (28 empty bands, k·p interpolation between the k-points) on 4 vCPUs (Intel Xeon).", "Together these used 9.7 vCPU-minutes."]}}